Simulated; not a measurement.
{"formula": "CaPbBi2O6", "space_group": "R3", "property": "refractive index and optical absorption", "method": {"name": "r²SCAN by independent particles, moved to HSE06's gap, without excitons, local fields, phonons or spin–orbit coupling", "program": "dft", "known_error": "In our tests on 54 crystals with direct gaps over 1.2 eV, it missed the refractive index measured below the gap by 3% on average, while Abbe numbers were about a quarter too high, and absorption near the edge was often only half the measured."}, "notes": ["If p, d or f levels of Pb and Bi form a band edge, spin–orbit coupling mixes them, which can brighten a weak or forbidden transition, though not one that parity forbids.", "The onsets share the error of HSE06's gap. In our tests on 56 compounds of Tl, Pb or Bi, HSE06 without spin–orbit coupling missed the measured gap by 0.5 eV on average, and was usually too wide.", "Coordinates of k are in the reciprocal axes of the conventional cell.", "The remaining notes are on the crystal's structure and ground state.", "The gap in r²SCAN is typically 20 to 30% too narrow, by our tests.", "With spin–orbit coupling a gap in r²SCAN is usually too narrow, so it needn't be nearer the real one than the gap without."], "caution": "Some of these results are doubtful; see the notes after them.", "values": {"refractive_index_at_long_wavelengths": 2.27, "electronic_permittivity": 5.14, "refractive_index_at_589_nm": 2.38, "refractive_index_at_589_nm_by_polarisation": {"across c": 2.41, "along c": 2.32}, "birefringence_at_long_wavelengths": 0.068, "birefringence_at_589_nm": 0.091, "abbe_number": 14, "onset_of_direct_absorption_at_1_per_μm_eV": 3.51, "onset_above_band_gap_eV": 0.07, "onset_of_direct_absorption_at_10_per_μm_eV": 3.52, "direct_absorption_at_589_nm_per_μm": 0, "efficiency_of_an_ideal_solar_cell_0.5_μm_thick_by_direct_absorption_percent": 1.2}, "structure": {"cell": {"a": 5.996, "c": 14.999}, "sites": [["Ca", "3a", 0, 0, 0], ["Pb", "3a", 0, 0, 0.4949], ["Bi", "3a", 0, 0, 0.2846], ["Bi", "3a", 0, 0, 0.7817], ["O", "9b", 0.0804, 0.6915, 0.0549], ["O", "9b", 0.0845, 0.3615, 0.5524]], "relaxed_in": "r²SCAN", "starting_structure": "a calculated one from the Alexandria database"}, "ground_state": {"method": "r²SCAN", "program": "dft", "energy_above_hull_meV_per_atom": 29, "magnetic_order": "none"}, "notes_on_the_results": {"notes": ["Every transition is moved up by 0.84 eV, which makes the least direct gap 3.51 eV, as in HSE06. The band gap in HSE06 is 3.44 eV, and without phonons nothing is absorbed between the two.", "The transition across r²SCAN's least direct gap, at a point near k = (0.19, −0.14, 0.62), is weak: its Kane energy 2|p|²/m is 0.09 eV, as a mean over polarisations (0.04 across c and 0.20 along c). The first transition at that point whose mean Kane energy is 1 eV or more lies 2.22 eV higher. But absorption is strong just above that gap, so the transition across the least direct gap doesn't describe the edge.", "Up to 11 eV, the mean ε₂, smoothed by 0.1 eV, has peaks of 5.0 at 3.9 eV, 7.8 at 5.3 eV and 7.9 at 6.9 eV.", "Spin–orbit coupling, which is left out, narrows the least direct gap by 0.19 eV, and may move the onsets by as much."]}, "run_times": {"this_property": ["HSE06 single point with band energies (10 atoms, 4×4×4 k-mesh, bands at 2 k-points): 15 s on 16 vCPUs (AMD EPYC).", "r²SCAN single point with independent-particle optics (10 atoms, 5×5×5 k-mesh, 83 bands, k·p interpolation between the k-points): 44 s on 4 vCPUs (Intel Xeon).", "r²SCAN single point with independent-particle optics (10 atoms, 5×5×5 k-mesh, 1 k-point for the optics, 22 empty bands): 9 s on 4 vCPUs (AMD EPYC).", "Together these used 7.5 vCPU-minutes."]}}